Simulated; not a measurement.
{"formula": "Eu3Rh8B6", "space_group": "Fmmm", "property": "orbital make-up of the electronic states", "method": {"name": "r²SCAN, with Löwdin's projections of the states", "program": "our DFT code", "known_error": "In our tests on 61 crystals, our DFT code and VASP agreed within 0.05 eV on a centre and 1 point on a share nine times in ten, but another choice of orbitals often changes a share by 10 to 60% of itself, and typically moves a centre by 0.1 eV, or by 0.3 for an early metal's d and 0.7 for a metal's p."}, "notes": ["Our DFT code projects the states on free atoms' orbitals, made orthogonal by Löwdin's method, and our own script averages over energy, so counts and shares are approximate.", "A shell's centre is the mean energy of the middle 80% of its filled states, over all its element's atoms, and its marks are the means around their 10% and 90% points. Its count includes its share of the bonds, so a formally empty shell has one too.", "Energies are from the Fermi level, and states are counted down to −12 eV, or −17 for Eu 5d and B 2p. A shell may have gaps between its marks, so its centre is a mean and needn't be a level. Weight in a distant band can pull a mark far out, and the centre too.", "Densities of states are of both spins, and are converged to about 5%, except beside narrow peaks and in dips. Those at the Fermi level are averaged over about 0.1 eV, so beside a steep edge they take in its tail.", "The rest of the states lies in shells that aren't named, such as most elements' outer s, or in no orbital, as between the atoms. Most metals' empty p shells aren't projected on, so their neighbours' counts and shares take in part of that weight.", "The d shell of Eu is wide enough to take in part of the neighbours' states, so its weight in the filled states and at the Fermi level can be too high.", "These states are calculated without spin–orbit coupling, which would split Eu 4f.", "The remaining notes are on the crystal's structure and ground state.", "r²SCAN puts Eu's filled 4f levels too high, which narrows the gap of a compound of divalent Eu or closes it, and its volume can be 5% too small. It also binds trivalent Eu too weakly, by about 0.6 eV for each Eu atom beyond its usual error, in our test against measurement.", "r²SCAN can choose the wrong magnetic order in a metal."], "structure": {"cell": {"a": 5.534, "b": 9.857, "c": 17.089}, "sites": [["Eu", "4a", 0, 0, 0], ["Eu", "8i", 0, 0, 0.1815], ["Rh", "8f", 0.25, 0.25, 0.25], ["Rh", "8i", 0, 0, 0.4131], ["Rh", "16j", 0.25, 0.25, 0.0848], ["B", "8h", 0, 0.334, 0], ["B", "16m", 0, 0.1617, 0.3293]], "relaxed_in": "r²SCAN", "starting_structure": "a measured one from the Crystallography Open Database"}, "values": {"filled_shells": {"Eu 5d": {"electrons_per_atom": 1.6, "centre_eV": -3.42, "lower_mark_eV": -8.1, "upper_mark_eV": -0.8}, "Eu 4f": {"electrons_per_atom": 6.8, "centre_eV": -0.39, "lower_mark_eV": -0.7, "upper_mark_eV": -0.2}, "Rh 4d": {"electrons_per_atom": 8.1, "centre_eV": -3.32, "lower_mark_eV": -6.1, "upper_mark_eV": -1.4}, "B 2p": {"electrons_per_atom": 2.3, "centre_eV": -4.12, "lower_mark_eV": -6.3, "upper_mark_eV": -1.1}}, "states_at_the_fermi_level_per_eV_per_atom": 0.53, "mean_states_per_eV_per_atom_in_ranges_from_the_fermi_level": {"−1.5 to 0 eV": 1.17, "−0.3 to 0 eV": 1.46, "0 to 0.3 eV": 0.34, "0 to 1.5 eV": 0.41}, "shares_at_the_fermi_level_percent": {"Eu 4f": 51, "Rh 4d": 25, "B 2p": 12, "Eu 5d": 7, "the rest": 5}, "states_at_the_fermi_level_per_eV_per_atom_of_its_element": {"Eu 5d": 0.21, "Eu 4f": 1.51, "Rh 4d": 0.29, "B 2p": 0.17}}, "ground_state": {"method": "r²SCAN", "program": "our DFT code", "energy_above_hull_meV_per_atom": 0, "magnetic_order": "ferromagnetic"}, "notes_on_the_results": {"notes": ["Within 1.5 eV of the Fermi level the density of states, per eV and atom and averaged over about 0.1 eV, is highest (3.10) at −0.40 eV. It stays above half of that from −0.58 to −0.18 eV. Within 1.5 eV of the Fermi level it is lowest (0.15) at +0.45 eV."]}, "run_times": {"this_property": ["Our DFT code, r²SCAN single point with density of states (17 atoms, 8×8×8 k-mesh, 14×14×14 k-mesh for the density of states, spin-polarised): 5.2 min on 16 vCPUs (AMD EPYC)."]}}